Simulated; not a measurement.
{"material": "amorphous Sc₀.₈Nb₀.₂O₁.₂₄N₀.₃₁ on 4H-SiC", "family": "amorphous insulators on GaN and silicon carbide", "design": {"channel": "4H-SiC", "host": "Sc", "guest": "Nb", "share": 0.2, "nitrogen": 0.2}, "what": "one periodic stack of amorphous Sc₀.₈Nb₀.₂O₁.₂₄N₀.₃₁ and 4H-SiC(0001), with two interfaces", "formula": "Nb8Sc32C120H24N14O59Si120", "method": "Quenched from the melt with the learned potential PET-MAD, and partly relaxed in r²SCAN with the channel's inner planes held. The barriers use this stack's line-up, HSE06 edges for the channel, and dielectric-dependent PBE0 edges for the vibrating glass. The channel is two mirrored halves, whose backs are capped with hydrogen and face each other across a gap.", "check_against_measurements": {"summary": "Barriers for holes were compared with 18 photoemission values from three groups, mostly of simple oxides on GaN. A change of insulator within one group's values was 0.63 eV off, against 1.03 eV for predicting no change, but among the metal oxides alone it was hardly better than predicting no change. Barriers for electrons failed the same check (1.6 eV off, no better than no change), and oxynitrides, the interface's own dipole and the other properties are unchecked.", "properties": {"barrier for holes": {"bar": "missed, with an error in a change of 0.63 eV, where 0.5 was allowed and predicting no change gives 1.03", "least_change_taken_as_resolved": "0.65 eV"}}, "failed": {"barrier for electrons": "an error in a change of 1.63 eV, against a bar of 0.50 and 1.60 for predicting no change"}}, "known_limit": "Against 12 measured cases on GaN and SiC, ten of this method's conduction edges were within about 0.8 eV, as often high as low. MgO's was about 3 eV too low, and that of an oxide of Al and Ti 1.5 eV too high. So a change in the barrier for electrons between insulators was no better than predicting none.", "caveats": ["By our own rule, a cell is partly crystallised if its cations' strongest Bragg peak is over half a perfect crystal's. Glassy ones have 0.15 to 0.4 of it, and some lie between.", "The hybrid's gaps of these glasses can miss those of real films by about 2 eV either way. Silica's is 9.9 eV against a measured 8.9 (Afanas'ev and Stesmans, 2000), and MgO's barriers on GaN are 2.3 eV for holes and 0.1 for electrons, against a measured 1.2 and 2.8 (Supardan and colleagues, 2019)."], "quench_ps": 13.8, "partly_crystallised": false, "strongest_bragg_peak_of_the_cations": 0.313, "barriers_ev": {"electrons": -0.144, "holes": 1.542}, "r2scan_gap_at_one_k_point_ev": 2.113, "largest_force_left_ev_angstrom": 0.11, "structure_from_learned_potential": {"lattice_angstrom": [[9.228, 5.328, 0.0], [-9.228, 5.328, 0.0], [0.0, 0.0, 46.178]], "sites_fractional": [["Si", 0.9985, 0.504, 0.5952], ["Si", 0.1691, 0.8339, 0.5949], ["Si", 0.0016, 0.003, 0.5931], ["Si", 0.1669, 0.3356, 0.5934], ["Si", 0.334, 0.6682, 0.5936], ["Si", 0.3328, 0.1664, 0.5943], ["Si", 0.5007, 0.5009, 0.5937], ["Si", 0.6673, 0.8345, 0.5923], ["Si", 0.5012, 0.0014, 0.5936], ["Si", 0.6669, 0.3351, 0.5938], ["Si", 0.8333, 0.6714, 0.5935], ["Si", 0.8334, 0.1695, 0.5948], ["C", 0.1669, 0.6678, 0.5805], ["C", 0.3343, 0.0009, 0.5806], ["C", 0.1683, 0.1694, 0.5801], ["C", 0.3333, 0.5014, 0.58], ["C", 0.4999, 0.8352, 0.5797], ["C", 0.4992, 0.3328, 0.5805], ["C", 0.6662, 0.6679, 0.5795], ["C", 0.8347, 0.0028, 0.5799], ["C", 0.6665, 0.1678, 0.5804], ["C", 0.8326, 0.5025, 0.5802], ["C", 0.0033, 0.8364, 0.5807], ["C", 0.0001, 0.3362, 0.5807], ["Si", 0.1664, 0.6667, 0.5394], ["Si", 0.3335, 1.0, 0.5393], ["Si", 0.1671, 0.1673, 0.539], ["Si", 0.333, 0.5003, 0.5391], ["Si", 0.4997, 0.8338, 0.5388], ["Si", 0.4998, 0.3331, 0.5393], ["Si", 0.6665, 0.6666, 0.5389], ["Si", 0.8337, 0.0007, 0.539], ["Si", 0.6666, 0.1668, 0.5392], ["Si", 0.8332, 0.5003, 0.5393], ["Si", 0.0008, 0.8337, 0.5393], ["Si", 1.0, 0.334, 0.5395], ["C", 0.1667, 0.5, 0.5254], ["C", 0.3333, 0.8333, 0.5254], ["C", 0.1667, 1.0, 0.5254], ["C", 0.3333, 0.3333, 0.5254], ["C", 0.5, 0.6667, 0.5254], ["C", 0.5, 0.1667, 0.5254], ["C", 0.6667, 0.5, 0.5254], ["C", 0.8333, 0.8333, 0.5254], ["C", 0.6667, 1.0, 0.5254], ["C", 0.8333, 0.3333, 0.5254], ["C", 0.0, 0.6667, 0.5254], ["C", 0.0, 0.1667, 0.5254], ["Si", 0.1667, 0.5, 0.4844], ["Si", 0.3333, 0.8333, 0.4844], ["Si", 0.1667, 1.0, 0.4844], ["Si", 0.3333, 0.3333, 0.4844], ["Si", 0.5, 0.6667, 0.4844], ["Si", 0.5, 0.1667, 0.4844], ["Si", 0.6667, 0.5, 0.4844], ["Si", 0.8333, 0.8333, 0.4844], ["Si", 0.6667, 1.0, 0.4844], ["Si", 0.8333, 0.3333, 0.4844], ["Si", 0.0, 0.6667, 0.4844], ["Si", 0.0, 0.1667, 0.4844], ["C", 0.1667, 0.6667, 0.4707], ["C", 0.3333, 0.0, 0.4707], ["C", 0.1667, 0.1667, 0.4707], ["C", 0.3333, 0.5, 0.4707], ["C", 0.5, 0.8333, 0.4707], ["C", 0.5, 0.3333, 0.4707], ["C", 0.6667, 0.6667, 0.4707], ["C", 0.8333, 0.0, 0.4707], ["C", 0.6667, 0.1667, 0.4707], ["C", 0.8333, 0.5, 0.4707], ["C", 0.0, 0.8333, 0.4707], ["C", 0.0, 0.3333, 0.4707], ["Si", 0.1667, 0.6667, 0.4299], ["Si", 0.3333, 0.0, 0.4299], ["Si", 0.1667, 0.1667, 0.4299], ["Si", 0.3333, 0.5, 0.4299], ["Si", 0.5, 0.8333, 0.4299], ["Si", 0.5, 0.3333, 0.4299], ["Si", 0.6667, 0.6667, 0.4299], ["Si", 0.8333, 0.0, 0.4299], ["Si", 0.6667, 0.1667, 0.4299], ["Si", 0.8333, 0.5, 0.4299], ["Si", 0.0, 0.8333, 0.4299], ["Si", 0.0, 0.3333, 0.4299], ["C", 1.0, 0.5, 0.4164], ["C", 0.1667, 0.8333, 0.4164], ["C", 0.0, 0.0, 0.4164], ["C", 0.1667, 0.3333, 0.4164], ["C", 0.3333, 0.6667, 0.4164], ["C", 0.3333, 0.1667, 0.4164], ["C", 0.5, 0.5, 0.4164], ["C", 0.6667, 0.8333, 0.4164], ["C", 0.5, 1.0, 0.4164], ["C", 0.6667, 0.3333, 0.4164], ["C", 0.8333, 0.6667, 0.4164], ["C", 0.8333, 0.1667, 0.4164], ["Si", 1.0, 0.5, 0.3753], ["Si", 0.1667, 0.8333, 0.3753], ["Si", 0.0, 0.0, 0.3753], ["Si", 0.1667, 0.3333, 0.3753], ["Si", 0.3333, 0.6667, 0.3753], ["Si", 0.3333, 0.1667, 0.3753], ["Si", 0.5, 0.5, 0.3753], ["Si", 0.6667, 0.8333, 0.3753], ["Si", 0.5, 1.0, 0.3753], ["Si", 0.6667, 0.3333, 0.3753], ["Si", 0.8333, 0.6667, 0.3753], ["Si", 0.8333, 0.1667, 0.3753], ["C", 0.1667, 0.6667, 0.3617], ["C", 0.3333, 0.0, 0.3617], ["C", 0.1667, 0.1667, 0.3617], ["C", 0.3333, 0.5, 0.3617], ["C", 0.5, 0.8333, 0.3617], ["C", 0.5, 0.3333, 0.3617], ["C", 0.6667, 0.6667, 0.3617], ["C", 0.8333, 0.0, 0.3617], ["C", 0.6667, 0.1667, 0.3617], ["C", 0.8333, 0.5, 0.3617], ["C", 0.0, 0.8333, 0.3617], ["C", 0.0, 0.3333, 0.3617], ["H", 0.1667, 0.6667, 0.3385], ["H", 0.3333, 0.0, 0.3385], ["H", 0.1667, 0.1667, 0.3385], ["H", 0.3333, 0.5, 0.3385], ["H", 0.5, 0.8333, 0.3385], ["H", 0.5, 0.3333, 0.3385], ["H", 0.6667, 0.6667, 0.3385], ["H", 0.8333, 0.0, 0.3385], ["H", 0.6667, 0.1667, 0.3385], ["H", 0.8333, 0.5, 0.3385], ["H", 0.0, 0.8333, 0.3385], ["H", 0.0, 0.3333, 0.3385], ["Si", 0.9975, 0.5, 0.0011], ["Si", 0.1648, 0.8352, 0.9996], ["Si", 0.003, 0.0018, 0.9986], ["Si", 0.1644, 0.334, 0.9987], ["Si", 0.332, 0.6695, 0.9977], ["Si", 0.338, 0.175, 0.9986], ["Si", 0.5032, 0.5024, 0.0003], ["Si", 0.6659, 0.8298, 0.0009], ["Si", 0.5007, 0.9992, 0.9991], ["Si", 0.6683, 0.3346, 0.9999], ["Si", 0.8328, 0.6711, 0.0021], ["Si", 0.8292, 0.1577, 0.0014], ["C", 0.1655, 0.6677, 0.0131], ["C", 0.3341, 0.0024, 0.0121], ["C", 0.1681, 0.1701, 0.0129], ["C", 0.3324, 0.5014, 0.012], ["C", 0.4994, 0.8332, 0.0131], ["C", 0.5029, 0.3363, 0.0139], ["C", 0.6656, 0.6664, 0.015], ["C", 0.834, 0.9956, 0.0141], ["C", 0.6656, 0.1652, 0.0136], ["C", 0.8333, 0.5023, 0.014], ["C", 0.0015, 0.8361, 0.0141], ["C", 0.9972, 0.3313, 0.013], ["Si", 0.1668, 0.6672, 0.0542], ["Si", 0.3335, 0.0005, 0.0538], ["Si", 0.1671, 0.1675, 0.0539], ["Si", 0.333, 0.5001, 0.0538], ["Si", 0.4996, 0.8333, 0.0542], ["Si", 0.5003, 0.3337, 0.0544], ["Si", 0.6662, 0.6665, 0.0552], ["Si", 0.8337, 0.999, 0.0547], ["Si", 0.6659, 0.166, 0.0545], ["Si", 0.8332, 0.5003, 0.0548], ["Si", 0.0008, 0.8344, 0.0547], ["Si", 0.9998, 0.3329, 0.0544], ["C", 0.1667, 0.5, 0.068], ["C", 0.3333, 0.8333, 0.068], ["C", 0.1667, 1.0, 0.068], ["C", 0.3333, 0.3333, 0.068], ["C", 0.5, 0.6667, 0.068], ["C", 0.5, 0.1667, 0.068], ["C", 0.6667, 0.5, 0.068], ["C", 0.8333, 0.8333, 0.068], ["C", 0.6667, 1.0, 0.068], ["C", 0.8333, 0.3333, 0.068], ["C", 0.0, 0.6667, 0.068], ["C", 0.0, 0.1667, 0.068], ["Si", 0.1667, 0.5, 0.109], ["Si", 0.3333, 0.8333, 0.109], ["Si", 0.1667, 1.0, 0.109], ["Si", 0.3333, 0.3333, 0.109], ["Si", 0.5, 0.6667, 0.109], ["Si", 0.5, 0.1667, 0.109], ["Si", 0.6667, 0.5, 0.109], ["Si", 0.8333, 0.8333, 0.109], ["Si", 0.6667, 1.0, 0.109], ["Si", 0.8333, 0.3333, 0.109], ["Si", 0.0, 0.6667, 0.109], ["Si", 0.0, 0.1667, 0.109], ["C", 0.1667, 0.6667, 0.1227], ["C", 0.3333, 0.0, 0.1227], ["C", 0.1667, 0.1667, 0.1227], ["C", 0.3333, 0.5, 0.1227], ["C", 0.5, 0.8333, 0.1227], ["C", 0.5, 0.3333, 0.1227], ["C", 0.6667, 0.6667, 0.1227], ["C", 0.8333, 0.0, 0.1227], ["C", 0.6667, 0.1667, 0.1227], ["C", 0.8333, 0.5, 0.1227], ["C", 0.0, 0.8333, 0.1227], ["C", 0.0, 0.3333, 0.1227], ["Si", 0.1667, 0.6667, 0.1636], ["Si", 0.3333, 0.0, 0.1636], ["Si", 0.1667, 0.1667, 0.1636], ["Si", 0.3333, 0.5, 0.1636], ["Si", 0.5, 0.8333, 0.1636], ["Si", 0.5, 0.3333, 0.1636], ["Si", 0.6667, 0.6667, 0.1636], ["Si", 0.8333, 0.0, 0.1636], ["Si", 0.6667, 0.1667, 0.1636], ["Si", 0.8333, 0.5, 0.1636], ["Si", 0.0, 0.8333, 0.1636], ["Si", 0.0, 0.3333, 0.1636], ["C", 1.0, 0.5, 0.1771], ["C", 0.1667, 0.8333, 0.1771], ["C", 0.0, 0.0, 0.1771], ["C", 0.1667, 0.3333, 0.1771], ["C", 0.3333, 0.6667, 0.1771], ["C", 0.3333, 0.1667, 0.1771], ["C", 0.5, 0.5, 0.1771], ["C", 0.6667, 0.8333, 0.1771], ["C", 0.5, 1.0, 0.1771], ["C", 0.6667, 0.3333, 0.1771], ["C", 0.8333, 0.6667, 0.1771], ["C", 0.8333, 0.1667, 0.1771], ["Si", 1.0, 0.5, 0.2181], ["Si", 0.1667, 0.8333, 0.2181], ["Si", 0.0, 0.0, 0.2181], ["Si", 0.1667, 0.3333, 0.2181], ["Si", 0.3333, 0.6667, 0.2181], ["Si", 0.3333, 0.1667, 0.2181], ["Si", 0.5, 0.5, 0.2181], ["Si", 0.6667, 0.8333, 0.2181], ["Si", 0.5, 1.0, 0.2181], ["Si", 0.6667, 0.3333, 0.2181], ["Si", 0.8333, 0.6667, 0.2181], ["Si", 0.8333, 0.1667, 0.2181], ["C", 0.1667, 0.6667, 0.2318], ["C", 0.3333, 0.0, 0.2318], ["C", 0.1667, 0.1667, 0.2318], ["C", 0.3333, 0.5, 0.2318], ["C", 0.5, 0.8333, 0.2318], ["C", 0.5, 0.3333, 0.2318], ["C", 0.6667, 0.6667, 0.2318], ["C", 0.8333, 0.0, 0.2318], ["C", 0.6667, 0.1667, 0.2318], ["C", 0.8333, 0.5, 0.2318], ["C", 0.0, 0.8333, 0.2318], ["C", 0.0, 0.3333, 0.2318], ["H", 0.1667, 0.6667, 0.2549], ["H", 0.3333, 0.0, 0.2549], ["H", 0.1667, 0.1667, 0.2549], ["H", 0.3333, 0.5, 0.2549], ["H", 0.5, 0.8333, 0.2549], ["H", 0.5, 0.3333, 0.2549], ["H", 0.6667, 0.6667, 0.2549], ["H", 0.8333, 0.0, 0.2549], ["H", 0.6667, 0.1667, 0.2549], ["H", 0.8333, 0.5, 0.2549], ["H", 0.0, 0.8333, 0.2549], ["H", 0.0, 0.3333, 0.2549], ["O", 0.5391, 0.7263, 0.8472], ["O", 0.5066, 0.3881, 0.7905], ["O", 0.5013, 0.6781, 0.6814], ["Sc", 0.9512, 0.3117, 0.9432], ["O", 0.4929, 0.1643, 0.6822], ["O", 0.685, 0.943, 0.8031], ["O", 0.6734, 0.3305, 0.965], ["Sc", 0.665, 0.1795, 0.6586], ["N", 0.6582, 0.3598, 0.739], ["O", 0.2454, 0.2082, 0.9093], ["O", 0.3471, 0.0223, 0.9158], ["O", 0.854, 0.8808, 0.695], ["Sc", 0.7121, 0.5483, 0.7742], ["O", 0.124, 0.7152, 0.912], ["O", 0.1553, 0.8332, 0.9633], ["O", 0.5853, 0.6524, 0.7775], ["O", 0.8296, 0.6778, 0.6286], ["N", 0.346, 0.6778, 0.6315], ["O", 0.4944, 0.4962, 0.6286], ["Sc", 0.3891, 0.4749, 0.7711], ["O", 0.0177, 0.0054, 0.9637], ["Sc", 0.569, 0.0248, 0.8269], ["Sc", 0.5656, 0.9165, 0.7664], ["O", 0.5007, 0.0008, 0.6311], ["N", 0.5528, 0.1273, 0.7892], ["Sc", 0.3784, 0.1793, 0.8793], ["Nb", 0.8478, 0.4862, 0.7163], ["O", 0.7271, 0.1568, 0.8577], ["O", 0.8259, 0.6591, 0.734], ["Nb", 0.4151, 0.2097, 0.8132], ["Sc", 0.8238, 0.0438, 0.7164], ["O", 0.4836, 0.8464, 0.9095], ["Sc", 0.3541, 0.4972, 0.655], ["O", 0.4874, 0.5401, 0.9114], ["Sc", 0.808, 0.5215, 0.6524], ["O", 0.8314, 0.683, 0.9667], ["Sc", 0.9948, 0.3438, 0.6551], ["O", 0.0234, 0.1531, 0.7368], ["Sc", 0.1865, 0.0417, 0.9379], ["O", 0.6756, 0.0036, 0.6788], ["O", 0.7253, 0.1688, 0.919], ["Sc", 0.3081, 0.6557, 0.8303], ["Sc", 0.486, 0.318, 0.7047], ["O", 0.5054, 0.9965, 0.9626], ["Sc", 0.1687, 0.1113, 0.7559], ["O", 0.2604, 0.521, 0.7953], ["Sc", 0.158, 0.6654, 0.658], ["O", 0.3912, 0.8472, 0.8119], ["O", 0.3182, 0.1496, 0.6301], ["Sc", 0.1705, 0.3377, 0.7127], ["O", 0.8637, 0.4689, 0.859], ["O", 0.8256, 0.1361, 0.966], ["O", 0.8234, 0.3551, 0.6816], ["Nb", 0.931, 0.585, 0.818], ["O", 0.9825, 0.6539, 0.6867], ["O", 0.7935, 0.596, 0.9159], ["O", 0.9862, 0.492, 0.9649], ["Sc", 0.0227, 0.8432, 0.7076], ["Sc", 0.1658, 0.5844, 0.763], ["Nb", 0.4811, 0.6901, 0.8875], ["O", 0.1392, 0.9242, 0.7433], ["O", 0.2926, 0.5285, 0.7359], ["Sc", 0.3364, 0.3669, 0.9388], ["N", 0.8305, 0.1716, 0.6319], ["O", 0.1673, 0.0017, 0.6813], ["O", 0.1218, 0.6515, 0.8406], ["O", 0.9991, 0.1775, 0.6804], ["Sc", 0.674, 0.9604, 0.9344], ["N", 0.352, 0.1971, 0.9617], ["Sc", 0.3949, 0.7334, 0.7158], ["O", 0.6695, 0.3347, 0.6297], ["Sc", 0.1652, 0.1567, 0.6566], ["N", 0.9636, 0.4519, 0.7395], ["O", 0.6175, 0.8306, 0.73], ["N", 0.6607, 0.8412, 0.6296], ["O", 0.4456, 0.0991, 0.8456], ["Sc", 0.6822, 0.6984, 0.7069], ["Nb", 0.6794, 0.6623, 0.934], ["Sc", 0.8388, 0.0034, 0.6525], ["O", 0.1535, 0.3389, 0.9621], ["O", 0.3279, 0.3013, 0.7393], ["Nb", 0.7599, 0.2966, 0.8833], ["O", 0.9544, 0.3957, 0.9045], ["Nb", 0.5116, 0.8254, 0.6533], ["O", 0.5143, 0.513, 0.9648], ["Sc", 0.6806, 0.7634, 0.8139], ["O", 0.1749, 0.4952, 0.68], ["N", 0.8243, 0.6788, 0.8121], ["Sc", 0.3154, 0.8258, 0.9343], ["Sc", 0.9628, 0.6415, 0.9404], ["O", 0.6649, 0.8178, 0.9655], ["O", 0.0049, 0.0143, 0.6289], ["N", 0.9947, 0.5129, 0.6323], ["Sc", 0.2546, 0.8886, 0.7801], ["O", 0.1843, 0.8354, 0.6307], ["N", 0.3437, 0.8004, 0.7521], ["Sc", 0.0823, 0.5761, 0.8803], ["O", 0.6534, 0.505, 0.6887], ["O", 0.1701, 0.3351, 0.6301], ["Nb", 0.715, 0.2622, 0.7666], ["O", 0.3439, 0.8298, 0.6808], ["O", 0.5832, 0.2875, 0.8964], ["Sc", 0.3293, 0.0002, 0.6596], ["O", 0.3124, 0.3285, 0.6828], ["N", 0.7104, 0.8141, 0.9106], ["O", 0.3259, 0.6846, 0.963], ["N", 0.8154, 0.4244, 0.794], ["O", 0.3613, 0.2832, 0.8453], ["N", 0.2885, 0.5962, 0.8774], ["Sc", 0.5368, 0.1794, 0.9377], ["O", 0.0864, 0.6881, 0.7875], ["O", 0.732, 0.1088, 0.7469], ["N", 0.2458, 0.0812, 0.7947]]}, "structure_after_r2scan": {"lattice_angstrom": [[9.228, 5.328, 0.0], [-9.228, 5.328, 0.0], [0.0, 0.0, 46.178]], "sites_fractional": [["Si", 0.9979, 0.5019, 0.595], ["Si", 0.1682, 0.8318, 0.5946], ["Si", 0.0007, 0.0006, 0.5929], ["Si", 0.1666, 0.3335, 0.5933], ["Si", 0.3336, 0.6661, 0.5935], ["Si", 0.332, 0.1641, 0.594], ["Si", 0.5003, 0.4987, 0.5935], ["Si", 0.6665, 0.8325, 0.5922], ["Si", 0.5003, 0.9998, 0.5934], ["Si", 0.6661, 0.3332, 0.5935], ["Si", 0.8325, 0.6691, 0.5933], ["Si", 0.8328, 0.1673, 0.5946], ["C", 0.1665, 0.6662, 0.5804], ["C", 0.3336, 0.9991, 0.5805], ["C", 0.1676, 0.1675, 0.58], ["C", 0.333, 0.4994, 0.58], ["C", 0.4994, 0.8339, 0.5796], ["C", 0.4987, 0.331, 0.5804], ["C", 0.6656, 0.6661, 0.5795], ["C", 0.834, 0.0008, 0.5798], ["C", 0.666, 0.1662, 0.5803], ["C", 0.832, 0.5007, 0.5801], ["C", 0.0024, 0.8343, 0.5806], ["C", 1.0, 0.3345, 0.5807], ["Si", 0.1664, 0.6663, 0.5393], ["Si", 0.3334, 0.9997, 0.5392], ["Si", 0.1669, 0.167, 0.539], ["Si", 0.3329, 0.4999, 0.539], ["Si", 0.4995, 0.8335, 0.5388], ["Si", 0.4996, 0.3326, 0.5392], ["Si", 0.6663, 0.6663, 0.5388], ["Si", 0.8335, 0.0003, 0.539], ["Si", 0.6665, 0.1664, 0.5392], ["Si", 0.8331, 0.5, 0.5392], ["Si", 0.0006, 0.8333, 0.5393], ["Si", 0.9999, 0.3336, 0.5395], ["C", 0.1667, 0.5, 0.5254], ["C", 0.3333, 0.8333, 0.5254], ["C", 0.1667, 1.0, 0.5254], ["C", 0.3333, 0.3333, 0.5254], ["C", 0.5, 0.6667, 0.5254], ["C", 0.5, 0.1667, 0.5254], ["C", 0.6667, 0.5, 0.5254], ["C", 0.8333, 0.8333, 0.5254], ["C", 0.6667, 1.0, 0.5254], ["C", 0.8333, 0.3333, 0.5254], ["C", 0.0, 0.6667, 0.5254], ["C", 0.0, 0.1667, 0.5254], ["Si", 0.1667, 0.5, 0.4844], ["Si", 0.3333, 0.8333, 0.4844], ["Si", 0.1667, 1.0, 0.4844], ["Si", 0.3333, 0.3333, 0.4844], ["Si", 0.5, 0.6667, 0.4844], ["Si", 0.5, 0.1667, 0.4844], ["Si", 0.6667, 0.5, 0.4844], ["Si", 0.8333, 0.8333, 0.4844], ["Si", 0.6667, 1.0, 0.4844], ["Si", 0.8333, 0.3333, 0.4844], ["Si", 0.0, 0.6667, 0.4844], ["Si", 0.0, 0.1667, 0.4844], ["C", 0.1667, 0.6667, 0.4707], ["C", 0.3333, 0.0, 0.4707], ["C", 0.1667, 0.1667, 0.4707], ["C", 0.3333, 0.5, 0.4707], ["C", 0.5, 0.8333, 0.4707], ["C", 0.5, 0.3333, 0.4707], ["C", 0.6667, 0.6667, 0.4707], ["C", 0.8333, 0.0, 0.4707], ["C", 0.6667, 0.1667, 0.4707], ["C", 0.8333, 0.5, 0.4707], ["C", 0.0, 0.8333, 0.4707], ["C", 0.0, 0.3333, 0.4707], ["Si", 0.1667, 0.6667, 0.4299], ["Si", 0.3333, 0.0, 0.4299], ["Si", 0.1667, 0.1667, 0.4299], ["Si", 0.3333, 0.5, 0.4299], ["Si", 0.5, 0.8333, 0.4299], ["Si", 0.5, 0.3333, 0.4299], ["Si", 0.6667, 0.6667, 0.4299], ["Si", 0.8333, 0.0, 0.4299], ["Si", 0.6667, 0.1667, 0.4299], ["Si", 0.8333, 0.5, 0.4299], ["Si", 0.0, 0.8333, 0.4299], ["Si", 0.0, 0.3333, 0.4299], ["C", 1.0, 0.5, 0.4164], ["C", 0.1667, 0.8333, 0.4164], ["C", 0.0, 0.0, 0.4164], ["C", 0.1667, 0.3333, 0.4164], ["C", 0.3333, 0.6667, 0.4164], ["C", 0.3333, 0.1667, 0.4164], ["C", 0.5, 0.5, 0.4164], ["C", 0.6667, 0.8333, 0.4164], ["C", 0.5, 1.0, 0.4164], ["C", 0.6667, 0.3333, 0.4164], ["C", 0.8333, 0.6667, 0.4164], ["C", 0.8333, 0.1667, 0.4164], ["Si", 1.0, 0.5, 0.3753], ["Si", 0.1667, 0.8333, 0.3753], ["Si", 0.0, 0.0, 0.3753], ["Si", 0.1667, 0.3333, 0.3753], ["Si", 0.3333, 0.6667, 0.3753], ["Si", 0.3333, 0.1667, 0.3753], ["Si", 0.5, 0.5, 0.3753], ["Si", 0.6667, 0.8333, 0.3753], ["Si", 0.5, 1.0, 0.3753], ["Si", 0.6667, 0.3333, 0.3753], ["Si", 0.8333, 0.6667, 0.3753], ["Si", 0.8333, 0.1667, 0.3753], ["C", 0.1667, 0.6667, 0.3617], ["C", 0.3333, 0.0, 0.3617], ["C", 0.1667, 0.1667, 0.3617], ["C", 0.3333, 0.5, 0.3617], ["C", 0.5, 0.8333, 0.3617], ["C", 0.5, 0.3333, 0.3617], ["C", 0.6667, 0.6667, 0.3617], ["C", 0.8333, 0.0, 0.3617], ["C", 0.6667, 0.1667, 0.3617], ["C", 0.8333, 0.5, 0.3617], ["C", 0.0, 0.8333, 0.3617], ["C", 0.0, 0.3333, 0.3617], ["H", 0.1667, 0.6667, 0.3385], ["H", 0.3333, 0.0, 0.3385], ["H", 0.1667, 0.1667, 0.3385], ["H", 0.3333, 0.5, 0.3385], ["H", 0.5, 0.8333, 0.3385], ["H", 0.5, 0.3333, 0.3385], ["H", 0.6667, 0.6667, 0.3385], ["H", 0.8333, 0.0, 0.3385], ["H", 0.6667, 0.1667, 0.3385], ["H", 0.8333, 0.5, 0.3385], ["H", 0.0, 0.8333, 0.3385], ["H", 0.0, 0.3333, 0.3385], ["Si", 0.9974, 0.4987, 0.0009], ["Si", 0.1641, 0.8338, 0.9996], ["Si", 0.0026, 0.0008, 0.9986], ["Si", 0.1653, 0.3333, 0.999], ["Si", 0.3318, 0.6683, 0.9979], ["Si", 0.3381, 0.1736, 0.9986], ["Si", 0.5034, 0.5016, 0.0005], ["Si", 0.6657, 0.8289, 0.0008], ["Si", 0.5003, 0.9978, 0.9991], ["Si", 0.6677, 0.3335, 0.9996], ["Si", 0.8323, 0.6702, 0.0023], ["Si", 0.829, 0.1573, 0.001], ["C", 0.1652, 0.6665, 0.0129], ["C", 0.3338, 0.0009, 0.012], ["C", 0.168, 0.1689, 0.0128], ["C", 0.3328, 0.5008, 0.012], ["C", 0.4993, 0.8322, 0.013], ["C", 0.5029, 0.3354, 0.0138], ["C", 0.6655, 0.6658, 0.015], ["C", 0.8338, 0.9955, 0.0138], ["C", 0.6655, 0.1646, 0.0133], ["C", 0.833, 0.5011, 0.0137], ["C", 0.0012, 0.8353, 0.014], ["C", 0.9975, 0.3306, 0.0128], ["Si", 0.1665, 0.6669, 0.0542], ["Si", 0.3334, 0.0002, 0.0538], ["Si", 0.167, 0.1672, 0.0539], ["Si", 0.333, 0.5, 0.0538], ["Si", 0.4996, 0.8331, 0.0541], ["Si", 0.5003, 0.3335, 0.0544], ["Si", 0.6662, 0.6663, 0.0552], ["Si", 0.8336, 0.9988, 0.0545], ["Si", 0.6659, 0.1658, 0.0543], ["Si", 0.833, 0.5, 0.0546], ["Si", 0.0006, 0.8341, 0.0546], ["Si", 0.9997, 0.3326, 0.0544], ["C", 0.1667, 0.5, 0.068], ["C", 0.3333, 0.8333, 0.068], ["C", 0.1667, 1.0, 0.068], ["C", 0.3333, 0.3333, 0.068], ["C", 0.5, 0.6667, 0.068], ["C", 0.5, 0.1667, 0.068], ["C", 0.6667, 0.5, 0.068], ["C", 0.8333, 0.8333, 0.068], ["C", 0.6667, 1.0, 0.068], ["C", 0.8333, 0.3333, 0.068], ["C", 0.0, 0.6667, 0.068], ["C", 0.0, 0.1667, 0.068], ["Si", 0.1667, 0.5, 0.109], ["Si", 0.3333, 0.8333, 0.109], ["Si", 0.1667, 1.0, 0.109], ["Si", 0.3333, 0.3333, 0.109], ["Si", 0.5, 0.6667, 0.109], ["Si", 0.5, 0.1667, 0.109], ["Si", 0.6667, 0.5, 0.109], ["Si", 0.8333, 0.8333, 0.109], ["Si", 0.6667, 1.0, 0.109], ["Si", 0.8333, 0.3333, 0.109], ["Si", 0.0, 0.6667, 0.109], ["Si", 0.0, 0.1667, 0.109], ["C", 0.1667, 0.6667, 0.1227], ["C", 0.3333, 0.0, 0.1227], ["C", 0.1667, 0.1667, 0.1227], ["C", 0.3333, 0.5, 0.1227], ["C", 0.5, 0.8333, 0.1227], ["C", 0.5, 0.3333, 0.1227], ["C", 0.6667, 0.6667, 0.1227], ["C", 0.8333, 0.0, 0.1227], ["C", 0.6667, 0.1667, 0.1227], ["C", 0.8333, 0.5, 0.1227], ["C", 0.0, 0.8333, 0.1227], ["C", 0.0, 0.3333, 0.1227], ["Si", 0.1667, 0.6667, 0.1636], ["Si", 0.3333, 0.0, 0.1636], ["Si", 0.1667, 0.1667, 0.1636], ["Si", 0.3333, 0.5, 0.1636], ["Si", 0.5, 0.8333, 0.1636], ["Si", 0.5, 0.3333, 0.1636], ["Si", 0.6667, 0.6667, 0.1636], ["Si", 0.8333, 0.0, 0.1636], ["Si", 0.6667, 0.1667, 0.1636], ["Si", 0.8333, 0.5, 0.1636], ["Si", 0.0, 0.8333, 0.1636], ["Si", 0.0, 0.3333, 0.1636], ["C", 1.0, 0.5, 0.1771], ["C", 0.1667, 0.8333, 0.1771], ["C", 0.0, 0.0, 0.1771], ["C", 0.1667, 0.3333, 0.1771], ["C", 0.3333, 0.6667, 0.1771], ["C", 0.3333, 0.1667, 0.1771], ["C", 0.5, 0.5, 0.1771], ["C", 0.6667, 0.8333, 0.1771], ["C", 0.5, 1.0, 0.1771], ["C", 0.6667, 0.3333, 0.1771], ["C", 0.8333, 0.6667, 0.1771], ["C", 0.8333, 0.1667, 0.1771], ["Si", 1.0, 0.5, 0.2181], ["Si", 0.1667, 0.8333, 0.2181], ["Si", 0.0, 0.0, 0.2181], ["Si", 0.1667, 0.3333, 0.2181], ["Si", 0.3333, 0.6667, 0.2181], ["Si", 0.3333, 0.1667, 0.2181], ["Si", 0.5, 0.5, 0.2181], ["Si", 0.6667, 0.8333, 0.2181], ["Si", 0.5, 1.0, 0.2181], ["Si", 0.6667, 0.3333, 0.2181], ["Si", 0.8333, 0.6667, 0.2181], ["Si", 0.8333, 0.1667, 0.2181], ["C", 0.1667, 0.6667, 0.2318], ["C", 0.3333, 0.0, 0.2318], ["C", 0.1667, 0.1667, 0.2318], ["C", 0.3333, 0.5, 0.2318], ["C", 0.5, 0.8333, 0.2318], ["C", 0.5, 0.3333, 0.2318], ["C", 0.6667, 0.6667, 0.2318], ["C", 0.8333, 0.0, 0.2318], ["C", 0.6667, 0.1667, 0.2318], ["C", 0.8333, 0.5, 0.2318], ["C", 0.0, 0.8333, 0.2318], ["C", 0.0, 0.3333, 0.2318], ["H", 0.1667, 0.6667, 0.2549], ["H", 0.3333, 0.0, 0.2549], ["H", 0.1667, 0.1667, 0.2549], ["H", 0.3333, 0.5, 0.2549], ["H", 0.5, 0.8333, 0.2549], ["H", 0.5, 0.3333, 0.2549], ["H", 0.6667, 0.6667, 0.2549], ["H", 0.8333, 0.0, 0.2549], ["H", 0.6667, 0.1667, 0.2549], ["H", 0.8333, 0.5, 0.2549], ["H", 0.0, 0.8333, 0.2549], ["H", 0.0, 0.3333, 0.2549], ["O", 0.5353, 0.7176, 0.847], ["O", 0.5033, 0.3756, 0.7901], ["O", 0.4998, 0.6729, 0.6813], ["Sc", 0.9608, 0.3112, 0.9435], ["O", 0.4915, 0.1601, 0.6816], ["O", 0.6797, 0.9289, 0.8027], ["O", 0.6714, 0.3286, 0.9645], ["Sc", 0.6637, 0.1745, 0.658], ["N", 0.6565, 0.3503, 0.7391], ["O", 0.2465, 0.2054, 0.9092], ["O", 0.343, 0.0161, 0.9154], ["O", 0.8503, 0.8731, 0.6955], ["Sc", 0.7101, 0.5369, 0.7742], ["O", 0.1209, 0.7038, 0.9122], ["O", 0.1542, 0.8317, 0.9631], ["O", 0.5853, 0.6413, 0.7774], ["O", 0.8281, 0.6729, 0.6284], ["N", 0.3444, 0.6737, 0.6314], ["O", 0.4941, 0.4929, 0.6284], ["Sc", 0.3875, 0.4648, 0.7712], ["O", 0.0168, 0.0043, 0.9635], ["Sc", 0.5622, 0.0109, 0.827], ["Sc", 0.5602, 0.9037, 0.7666], ["O", 0.4995, 0.9972, 0.6308], ["N", 0.5431, 0.1124, 0.7889], ["Sc", 0.3745, 0.1686, 0.8798], ["Nb", 0.8477, 0.4781, 0.7161], ["O", 0.7236, 0.1489, 0.8566], ["O", 0.8221, 0.6494, 0.7341], ["Nb", 0.4097, 0.1977, 0.8135], ["Sc", 0.8198, 0.0361, 0.7163], ["O", 0.4802, 0.8409, 0.9095], ["Sc", 0.3539, 0.4921, 0.655], ["O", 0.4887, 0.5356, 0.9114], ["Sc", 0.8022, 0.5173, 0.6527], ["O", 0.8304, 0.6814, 0.9668], ["Sc", 0.994, 0.3395, 0.655], ["O", 0.0205, 0.143, 0.7363], ["Sc", 0.1851, 0.0383, 0.9382], ["O", 0.6758, 0.0002, 0.6789], ["O", 0.7155, 0.157, 0.918], ["Sc", 0.3066, 0.6426, 0.8309], ["Sc", 0.4837, 0.3104, 0.7047], ["O", 0.5036, 0.9935, 0.9625], ["Sc", 0.1654, 0.1017, 0.756], ["O", 0.2593, 0.5088, 0.7956], ["Sc", 0.1551, 0.6609, 0.6578], ["O", 0.3859, 0.8328, 0.8113], ["O", 0.3169, 0.146, 0.6298], ["Sc", 0.168, 0.3295, 0.7125], ["O", 0.8586, 0.4598, 0.8592], ["O", 0.8265, 0.139, 0.9655], ["O", 0.8208, 0.3501, 0.6811], ["Nb", 0.9258, 0.5701, 0.8192], ["O", 0.98, 0.6482, 0.6866], ["O", 0.7967, 0.598, 0.9159], ["O", 0.9862, 0.4889, 0.9645], ["Sc", 0.0209, 0.8375, 0.7072], ["Sc", 0.1627, 0.5724, 0.7639], ["Nb", 0.4812, 0.6853, 0.8879], ["O", 0.138, 0.917, 0.7429], ["O", 0.2903, 0.5187, 0.7362], ["Sc", 0.3385, 0.3634, 0.9391], ["N", 0.8298, 0.167, 0.6317], ["O", 0.1638, 0.9948, 0.6807], ["O", 0.1174, 0.6339, 0.8404], ["O", 0.9971, 0.1721, 0.6802], ["Sc", 0.6694, 0.9551, 0.9347], ["N", 0.3519, 0.193, 0.9615], ["Sc", 0.3873, 0.7207, 0.7155], ["O", 0.6691, 0.3318, 0.6294], ["Sc", 0.1645, 0.152, 0.6561], ["N", 0.9696, 0.4472, 0.7377], ["O", 0.6118, 0.8211, 0.7301], ["N", 0.6583, 0.8381, 0.6295], ["O", 0.4373, 0.0839, 0.8453], ["Sc", 0.6793, 0.6915, 0.708], ["Nb", 0.6795, 0.66, 0.9342], ["Sc", 0.8373, 0.9979, 0.6525], ["O", 0.1566, 0.3378, 0.9621], ["O", 0.3245, 0.2913, 0.739], ["Nb", 0.7556, 0.284, 0.8833], ["O", 0.9528, 0.3778, 0.9034], ["Nb", 0.5091, 0.8189, 0.6531], ["O", 0.5138, 0.5106, 0.9648], ["Sc", 0.678, 0.752, 0.8143], ["O", 0.1745, 0.491, 0.6799], ["N", 0.8207, 0.6648, 0.812], ["Sc", 0.3123, 0.8194, 0.9346], ["Sc", 0.9629, 0.6409, 0.9413], ["O", 0.6634, 0.8146, 0.9653], ["O", 0.0028, 0.0106, 0.6286], ["N", 0.9931, 0.5082, 0.6322], ["Sc", 0.2494, 0.8764, 0.7803], ["O", 0.1831, 0.8312, 0.6304], ["N", 0.3381, 0.7884, 0.752], ["Sc", 0.0808, 0.5642, 0.8809], ["O", 0.65, 0.4994, 0.6886], ["O", 0.1695, 0.3323, 0.63], ["Nb", 0.7075, 0.2492, 0.7671], ["O", 0.3424, 0.8247, 0.6805], ["O", 0.5806, 0.2806, 0.8958], ["Sc", 0.3274, 0.9946, 0.6592], ["O", 0.3109, 0.3227, 0.6827], ["N", 0.708, 0.8098, 0.9102], ["O", 0.3247, 0.6809, 0.9629], ["N", 0.8136, 0.4113, 0.7942], ["O", 0.3593, 0.2735, 0.8452], ["N", 0.2879, 0.588, 0.8778], ["Sc", 0.5348, 0.175, 0.938], ["O", 0.0819, 0.6763, 0.7876], ["O", 0.7297, 0.0989, 0.7477], ["N", 0.2401, 0.0706, 0.795]]}, "definitions": "The barrier for holes is the channel's valence edge less the insulator's, and that for electrons is the insulator's conduction edge less the channel's. By our own rule, the glass's valence edge passes over one filled level for every 20 anions, which in oxides usually puts it 0.2 to 0.7 eV under the highest, and with nitrogen can put it further. Its conduction edge passes over up to as many empty levels that are spread over fewer than ten atoms.", "run_times": ["r²SCAN and HSE06 on the channel's crystal (8 atoms): 8 s on 16 vCPUs (Intel Xeon).", "melt, quench and vibrations of the glass with PET-MAD, 6 runs (102 atoms): 1,617 to 5,100 s each on 4 vCPUs (AMD EPYC).", "r²SCAN relaxation of the glass in the DFT code, 6 runs (102 atoms): 180 to 276 s each on 16 vCPUs (AMD EPYC, Intel Xeon).", "levels of the glass in the DFT code, once with HSE06 and twice with dielectric-dependent PBE0, 6 runs (102 atoms): 249 to 385 s each on 16 vCPUs (AMD EPYC, Intel Xeon).", "melt and quench of the insulator on the channel with PET-MAD, 10 runs (281 atoms): 1,028 to 2,969 s each on 16 vCPUs (AMD EPYC).", "r²SCAN relaxation of the stack in the DFT code, 10 runs (377 atoms): 143 to 460 s each on 16 vCPUs (AMD EPYC, Intel Xeon)."]}